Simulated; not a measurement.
{"step": "N(CH3)2* + H2O* → HN(CH3)2* + OH*", "face": "W(110)", "about": "Part of a network of reactions for the thermal atomic layer deposition of W on itself. The slab was cut from the crystal at rev-vdW-DF2's lattice (a = 3.172 Å), and is 6.7 Å thick, with its lowest 50% of atoms held. In rev-vdW-DF2's tests of this slab with Cl, CO and an adatom, a finer k-mesh than the energies' moved an energy of adsorption by up to 0.04 eV (2.1%), a wider cell (where the site was the same) by 0.010 eV (0.5%), and more held layers by 0.02 eV (0.8%), where the percentages are of those energies' mean size.", "method": "Plane-wave PAW DFT in our DFT code. rev-vdW-DF2 made the structures and vibrations, from starts that learned potentials proposed, and r²SCAN+rVV10, optB88-vdW and RPBE are single points on those structures. optB88-vdW is close kin to rev-vdW-DF2, so their agreement shows little, and RPBE has no dispersion, so it binds large fragments too weakly. A star marks what is adsorbed. Each fragment is alone in its cell on a clean face, where a film that grows is crowded and rough. Energies are electronic, with no zero-point energy unless they say so. The slab is W64, with its lowest 32 atoms held, in a cell of 1.14 nm² by 25 Å, with a dipole correction. Its k-mesh is 3×3 for structures and 3×3 for energies, which are extrapolated from a Gaussian smearing of 0.2 eV. Each energy had a search for lower electronic states. rev-vdW-DF2's also tested for a magnet, and the other methods have spin only where it found one. Wavenumbers are with the slab held still, so by the reduced mass the stretch of a bond to one of its atoms is too low, by up to about half where that atom is much the lighter. Reactants and products are each at their lowest found, and apart, from runs that aren't among those timed here. Atoms count as bonded within 1.22 times the sum of their covalent radii plus 0.1 Å, and hollows of different stacking aren't told apart.", "search": "The learned potential PET-MAD began 18 scans and 40 guesses with the bonds half made, and refined the lowest, which it also tried at 24 other places. Another learned potential climbed from 32 copies of the lowest tops. DFT tried 2 of the lowest paths, and a lower one may exist. Moves between sites and conformers are taken to be faster than the step. One calculator jumped between all these structures, which is the likely cause of any warning on its trajectory's energy.", "known_errors": ["Against 15 barriers of small molecules on Ru, Rh, Ir and NiAl, derived from measurements (three are those of functionals that match molecular beams, one of them RPBE), the mean absolute error was 0.41 eV (46% of the mean size) in rev-vdW-DF2, 0.50 (55%) in r²SCAN+rVV10, 0.35 (39%) in optB88-vdW and 0.16 (18%) in RPBE. On average rev-vdW-DF2 put the 7 from the gas 0.56 eV (77%) too low, the 5 splittings on the surface 0.29 eV (31%) too low and the 3 recombinations 0.28 eV (22%) too high. In rev-vdW-DF2, 29 differences between them of over 0.2 eV (0.87 on average) were 58% off, and 86% had the right sign. So rev-vdW-DF2 missed our pass mark (0.2 eV and 25%, with differences under 50% off and 85% right in sign). RPBE met it. Trends between faces are barely tested. No measured case had a halogen, a precursor or a large ligand, or was on Mo or a silicide.", "A random 162 steps were searched again on PET-MAD alone, about three times as hard and from another seed. In rev-vdW-DF2 its top was over 0.1 eV lower (about 14% of a typical barrier) in 24, and that much higher in 11. Only 10 of the lower ones were converged saddles that lead to the products, and those were at most 0.5 eV lower.", "As a test of the program alone, VASP made r²SCAN+rVV10 single points on the same structures for 1099 steps of smaller fragments without spin. Its barriers differed from our DFT code's by a mean 0.004 eV (0.6% of their mean size), and by at most 0.03."], "outcome": "The top is a saddle that was converged on DFT's forces, with a negative curvature along its mode. DFT relaxations from its two sides gave the structures before and after it. Those could stop at 0.05 eV/Å, so either may be a shelf and no true minimum.", "top_above_the_reactants_eV": {"rev-vdW-DF2": 0.42, "r²SCAN+rVV10": 0.46, "optB88-vdW": 0.4, "RPBE": 0.35, "range": "0.11 eV, 27% of their mean size (0.06 eV without RPBE)"}, "reaction_energy_eV": {"rev-vdW-DF2": -0.58, "r²SCAN+rVV10": -0.66, "optB88-vdW": -0.63, "RPBE": -0.58, "range": "0.08 eV, 13% of their mean size (0.08 eV without RPBE)", "signs": "agree"}, "rates": {"about": "By transition-state theory, at kT/h over the highest in free energy of the top and the two sides, with no tunnelling, diffusion or count of equivalent paths. Where two fragments meet, a constant is per site, and is to be multiplied by both coverages. The adsorbate's atoms vibrate harmonically on a rigid slab, with imaginary modes and those under 50 cm⁻¹ raised to that, which understates the entropy of what is loosely bound.", "°C": [200, 300, 400], "forward": {"rev-vdW-DF2_zero_point_change_to_the_top_eV": 0.0, "rev-vdW-DF2_prefactor_over_the_top_at_300_°C_per_s": "2.8e+12", "log10_rate_constant_per_s": {"rev-vdW-DF2": [7.9, 8.7, 9.3], "r²SCAN+rVV10": [7.5, 8.4, 9.0], "optB88-vdW": [8.2, 9.0, 9.5], "RPBE": [8.8, 9.4, 9.9], "range": [1.3, 1.0, 0.9], "range_without_RPBE": [0.7, 0.6, 0.5]}}, "backward": {"rev-vdW-DF2_zero_point_change_to_the_top_eV": -0.1, "rev-vdW-DF2_prefactor_over_the_top_at_300_°C_per_s": "1.1e+13", "log10_rate_constant_per_s": {"rev-vdW-DF2": [3.2, 5.0, 6.3], "r²SCAN+rVV10": [2.1, 4.0, 5.4], "optB88-vdW": [3.1, 4.9, 6.2], "RPBE": [4.1, 5.7, 6.9], "range": [2.0, 1.7, 1.5], "range_without_RPBE": [1.1, 1.0, 0.9]}}}, "in_rev-vdW-DF2": {"apart": {"N(CH3)2*": "N to 2 W", "H2O*": "O to 1 W", "HN(CH3)2*": "N to 1 W", "OH*": "O to 3 W"}, "along_the_path": {"before": {"eV_against_the_top_on_the_structures_mesh": -0.32, "parting_O10–H11_Å": 0.98, "forming_N5–H11_Å": 3.61, "bonded": "N to 2 W; O to 1 W"}, "top": {"eV_against_the_top_on_the_structures_mesh": 0.0, "parting_O10–H11_Å": 0.99, "forming_N5–H11_Å": 2.42, "bonded": "N to 1 W; O to 1 W"}, "after": {"eV_against_the_top_on_the_structures_mesh": -0.78, "parting_O10–H11_Å": 1.78, "forming_N5–H11_Å": 1.04, "bonded": "N to 1 W; O to 1 W"}}, "at_the_top": {"bonds_to_the_slab_Å": {"N5–W(s)": [2.07], "O10–W(s)": [2.31]}, "own_bonds_Å": {"C1–N5": 1.47, "N5–C6": 1.47}, "bader_charge_e": -0.49, "bader_charges_e": {"C1": 0.3, "N5": -1.1, "C6": 0.3, "O10": -1.15}, "work_function_eV": {"clean": 5.02, "with_it": 4.08}, "d_band_centre_of_the_bonded_atoms_when_clean_eV": 0.0, "largest_move_of_a_slab_atom_Å": 0.14, "wavenumbers_cm-1": "113i 82 100 103 123 162 219 240 264 278 286 322 502 520 605 904 992 1048 1094 1102 1175 1355 1378 1397 1414 1424 1437 1521 2776 2866 2876 2922 2940 2951 3430 3547", "structure_Å": "C1 0.00 0.00 2.84; H2 1.05 -0.18 3.11; H3 -0.37 -0.88 2.27; H4 -0.60 0.03 3.77; N5 -0.15 1.24 2.08; C6 0.17 2.36 2.98; H7 0.08 3.33 2.45; H8 -0.54 2.39 3.83; H9 1.19 2.27 3.38; O10 -3.51 1.28 2.38; H11 -2.54 1.29 2.51; H12 -3.81 0.37 2.60; W(s) -0.85 1.35 0.13; W(s) -3.62 1.31 0.07"}}, "run_times": ["a search for a fragment's poses with the learned potential PET-MAD (73 atoms): 294 s on 16 vCPUs (AMD EPYC).", "a search for a step's saddles with the learned potential PET-MAD (76 atoms): 1,173 s on 16 vCPUs (Intel Xeon).", "rev-vdW-DF2 search for a saddle and its ends in our DFT code, with the learned potential PET-MAD choosing the steps, 2 runs (76 atoms): 936 to 2,031 s each on 16 vCPUs (AMD EPYC, Intel Xeon).", "rev-vdW-DF2 relaxation of a slab in our DFT code (64 atoms): 78 s on 16 vCPUs (Intel Xeon).", "rev-vdW-DF2 single point on a slab in our DFT code, with a search for lower electronic states, 3 runs (64 to 76 atoms): 122 to 561 s each on 16 vCPUs (AMD EPYC, Intel Xeon).", "r²SCAN+rVV10 single point on a slab in our DFT code, with a search for lower electronic states, 2 runs (64 to 76 atoms): 151 to 247 s each on 16 vCPUs (AMD EPYC, Intel Xeon).", "optB88-vdW single point on a slab in our DFT code, with a search for lower electronic states, 2 runs (64 to 76 atoms): 45 to 59 s each on 16 vCPUs (AMD EPYC).", "RPBE single point on a slab in our DFT code, with a search for lower electronic states, 2 runs (64 to 76 atoms): 29 to 52 s each on 16 vCPUs (AMD EPYC).", "searches for saddles and their ends with a learned potential, and not DFT (76 atoms): 31 s on one shared H100.", "rev-vdW-DF2 force constants of an adsorbate by finite differences in our DFT code, 2 runs (76 atoms): 1,193 to 2,210 s each on 16 vCPUs (Intel Xeon)."]}